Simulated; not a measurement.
{"film": "amorphous In–Ga–Zn oxide (In:Ga:Zn = 1:3:6)", "defect": "one added H", "method": "Plane-wave PAW DFT in VASP 6.6.1, with the potentials In_d, Ga_d_GW, Zn, O and H, at 450 eV, in a periodic amorphous cell of about 72 metal atoms, made self-consistent at the one k-point (¼, ¼, ¼). Each run begins with a rough one in PBEsol, which in a charged cell gives a BRMIX warning, as it starts from neutral atoms. Every run is a single point at a structure that r²SCAN relaxed in our DFT code, in a cell that a learned potential had quenched. A defect's structure is a minimum from a search about one site. It needn't be the lowest there, nor its charge the stable one. The cell has one defect for about 100 O, and a uniform background cancels any charge. Its O are matched to the perfect film's by the least movement, which also names any vacant site, and a distance from the defect is from the nearest of that site and its H. r²SCAN and LAK are meta-GGAs, and HSE06 is a screened hybrid. A shift is a core electron's binding energy, as XPS sees it, less its element's mean in the perfect cell. An initial-state shift has no hole, and is that of the depth of r²SCAN's 1s level, for the metals too. A shift with the hole comes from the cost in total energy of taking an electron from one atom's O 1s, In 3d, Ga 2p or Zn 2p shell and out of the cell, while the valence electrons relax, without spin, and the atoms and the other core electrons are held. That cost less the 1s level's depth is set against its mean over eight O, or two atoms of that metal, drawn at random from the perfect cell, and the difference is added to the initial-state shift. A defect's cell is aligned with the perfect one on the levels of the half of the atoms that lie furthest from the defect. The atoms described are any hydroxyl's O, the nearest metal to any H on metal and, where electrons are trapped, the nearby metal or pair of metals whose spheres gain most s electrons in r²SCAN. Beside an H, those must also match the metals that hold the electrons in our DFT code. If that leaves no O or no metal, the most changed one is added, which is that within 4 Å whose 1s level the defect moves most, up or down. In, Ga and Zn count as bonded to O within 2.65, 2.35 and 2.5 Å, and to H within 2.45, 2.2 and 2.25, and H to O within 1.3.", "film's_making": "The film is modelled by 8 cubic, periodic and stoichiometric cells of 154 atoms, with no surface and no hydrogen of their own. A learned potential cooled each from a melt, at 10 K/ps from 1,900 to 700 K, at no pressure. r²SCAN relaxed the cells to zero pressure, though a cube keeps a shear stress of about 1 GPa, and aged them: it put a vacancy (neutral, and +2) or a proton at each O, or a hydride beside each metal atom, relaxed, undid that and relaxed again, and kept any form that was over 0.04 eV lower with no O–O or metal–metal bond. A wider search can still find lower ones. A sputtered or ALD film isn't made so, and its structure may differ.", "known_errors": "An initial-state shift can have the wrong sign beside a defect: in our first 450 or so defects, r²SCAN's hole added 0.4 to 1.0 eV at a hydroxyl, and took 0.3 to 1.0 eV from a metal with trapped electrons, 0.2 ± 0.1 from a hydride's metal and 0.1 ± 0.2 from an O beside a vacancy. Beside a charged defect that was alone, with no free carriers, the shifts would be roughly 0.2 eV higher for each positive charge and lower for each negative one, which can be 100% of them, and that isn't added. The few drawn atoms leave the zero of the shifts with a hole unsure by about 0.04 eV, or 8% of a shift of 0.5 eV. In five defects' cells, a cutoff of 600 eV or four k-points moved r²SCAN's shifts by at most 0.01 eV, or 2% of their mean size. Between gases, such shifts were within about 5% of those of PySCF with all electrons, though each metal had only two or three gases. No larger cell was tried, and no second code has repeated a film.", "lab_check": "Against hydroxyls' measured O 1s shifts in eight crystalline hydroxides and oxyhydroxides, r²SCAN's were 14% (0.16 eV) off on average, mostly too small, which passes our bar of 25%. LAK's and HSE06's were 12% off. In amorphous InGaZnO₄, ZnGa₂O₄ and ZnAl₂O₄, seven separations of O 1s from a metal's line, less the same in that metal's own oxide, were 92% (0.23 eV) off in r²SCAN, which misses that bar, though the sources themselves scatter by 0.1 to 0.3 eV. The shifts of metal–metal bonds in GaSe and InSe had the right sign and were 33% too small, but are too few for a test. No shift at a vacancy or a hydride was checked.", "series": "XPS shifts: added H atoms in amorphous In–Ga–Zn oxide (In:Ga:Zn = 1:3:6)", "cell": {"name": "cell 3, site 120", "atoms_with_no_defect": "In7 Ga21 Zn42 O84", "side_Å": 12.53, "film's_density_g/cm³": 5.44}, "charge": "+1", "hydrogen_is": "a hydroxyl", "atoms_within_4_Å_of_the_defect_or_described_below,_by_their_numbers_in_this_cell,_xyz_in_Å": "H 154: 0.00 0.00 0.00; O 111: 0.39 0.86 0.22; Ga 21: -0.65 1.43 1.81; Zn 60: 2.37 0.43 0.16; O 146: 2.02 -1.41 0.59; O 89: -1.94 0.20 1.66; Zn 43: -0.72 2.32 -0.91; O 141: -1.72 1.18 -1.99; Ga 12: 1.17 -2.05 2.13; O 76: -0.63 -2.41 2.16; O 151: -0.98 3.07 0.93; Zn 40: 1.64 -2.87 -0.66; O 70: 3.14 1.10 -1.43; O 84: 0.47 1.78 3.18; Zn 31: -0.91 0.43 -3.54; Zn 37: -3.70 0.22 0.74; Zn 47: -2.16 -1.29 2.85; O 77: 1.30 -2.64 -2.52; O 137: 0.62 3.59 -1.33; O 152: 0.03 -3.89 -0.28; O 130: 1.59 -0.87 3.46; O 102: 0.98 0.95 -3.67; O 120: 3.32 1.13 1.78", "atoms": [{"line": "O 1s of atom 111", "is": "a hydroxyl's O", "neighbours_(and_how_many_O_each_metal_has)": "Ga at 1.99 Å (4 O), Zn at 2.03 Å (4 O), Zn at 2.15 Å (4 O); H at 0.969 Å", "from_the_defect_Å": 0.97, "in_the_perfect_film": "Ga at 1.90 Å (4 O), Zn at 1.92 Å (4 O), Zn at 2.03 Å (4 O), Zn at 2.09 Å (5 O)", "moved_from_there_Å": 0.96, "initial-state_shift_in_r²SCAN_eV": 1.23, "of_which_the_change_from_the_perfect_film_eV": 1.4, "shift_with_the_hole_eV": {"r²SCAN": 2.03, "LAK": 2.14, "HSE06": 2.07}}, {"line": "Zn 2p of atom 60", "is": "the most changed metal within 4 Å", "neighbours": "O at 1.88, 1.93, 2.01 and 2.03 Å; nearest metal Zn at 3.03 Å", "from_the_defect_Å": 2.42, "in_the_perfect_film": "O at 1.90, 1.90, 1.92 and 2.07 Å; nearest metal Zn at 2.83 Å", "moved_from_there_Å": 0.06, "initial-state_shift_in_r²SCAN_eV": 0.19, "of_which_the_change_from_the_perfect_film_eV": 0.41, "shift_with_the_hole_eV": {"r²SCAN": 0.17, "LAK": 0.14, "HSE06": 0.2}}], "other_atoms_within_4_Å": {"columns": "the atom (and its neighbours), its distance from the defect in Å, its initial-state shift in r²SCAN, and the change in that from the perfect film, in eV", "rows": ["Ga 21 (4 O) 2.40 0.11 0.37", "O 146 (GaZn3) 2.54 0.15 0.01", "O 89 (GaZn2) 2.56 -0.31 0.13", "Zn 43 (4 O) 2.59 0.33 0.20", "O 141 (GaZn2) 2.88 -0.01 -0.06", "Ga 12 (4 O) 3.18 0.01 0.05", "O 76 (Ga2Zn) 3.30 0.04 0.05", "O 151 (InGaZn2) 3.35 0.33 0.36", "Zn 40 (4 O) 3.37 -0.20 0.01", "O 70 (In2Zn) 3.62 -0.15 0.06", "O 84 (GaZn2, was Ga2Zn) 3.68 0.03 0.30", "Zn 31 (4 O, was 3 O) 3.68 -0.04 -0.29", "Zn 37 (4 O) 3.78 -0.02 0.15", "Zn 47 (5 O) 3.81 0.09 0.07", "O 77 (GaZn2) 3.87 -0.08 0.01", "O 137 (In2Zn2) 3.88 0.06 0.18", "O 152 (GaZn2) 3.90 -0.43 -0.07", "O 130 (Ga2Zn) 3.90 0.17 0.17", "O 102 (InZn3) 3.92 0.03 -0.01", "O 120 (GaZn3) 3.93 0.63 0.54"]}, "initial-state_shifts_in_r²SCAN_of_the_cell's_83_O_other_than_a_hydroxyl's": {"mean_change_from_the_perfect_film_of_the_13_within_4_Å_eV": 0.13, "greatest_eV": {"here": 1.15, "at_the_same_sites_in_the_perfect_film": 1.12}, "number_over_+0.8_eV": {"here": 1, "at_the_same_sites_in_the_perfect_film": 1}}, "rough_addition_to_the_shifts_beside_the_defect_if_it_were_alone,_with_no_background_or_free_carriers,_as_a_point_charge_in_the_film's_calculated_static_permittivity_eV": 0.23, "mean_seconds_for_one_hole_on_16_vCPUs,_with_the_last_two_starting_from_r²SCAN's_orbitals": {"the start in PBEsol": 208, "r²SCAN": 282, "LAK": 360, "HSE06": 2154}, "run_times": ["r²SCAN ground state, with core levels and field gradients, in VASP, 2 runs (154 to 155 atoms): 355 to 700 s each on 16 vCPUs (AMD EPYC, Intel Xeon).", "single points with a core hole in r²SCAN, then LAK, then HSE06, in VASP, 2 runs (155 atoms): 2,633 to 3,377 s each on 16 vCPUs (AMD EPYC, Intel Xeon).", "LAK ground state, with core levels and field gradients, in VASP (155 atoms): 504 s on 16 vCPUs (Intel Xeon).", "HSE06 ground state, with core levels and field gradients, in VASP (155 atoms): 2,660 s on 16 vCPUs (AMD EPYC)."]}